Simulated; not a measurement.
{"formula": "Ba2GeTe2Se2", "space_group": "P2_1/m", "property": "spin–orbit splittings at the band edges", "method": {"name": "r²SCAN with spin–orbit coupling", "program": "dft", "known_error": "In our tests on 11 semiconductors with no atom heavier than tellurium, r²SCAN's split-off energies were typically 5% under the measured ones (in Carrier and Wei, arXiv:cond-mat/0403409), while its gaps are usually too narrow, and its spin splittings have had only one test against measurement (Sakano et al., arXiv:1205.3005)."}, "notes": ["The bands, and so the gap, were made self-consistent with spin–orbit coupling, with no atom moved.", "The crystal has an inversion, which with time reversal keeps every level twofold, so no band's spins are split.", "Coordinates of k are in the reciprocal axes of the conventional cell.", "The remaining notes are on the crystal's structure and ground state.", "Without spin–orbit coupling, a narrow gap in r²SCAN+rVV10 of a compound of Sb, Te, Hg or Tl can be too wide as well as too narrow.", "With spin–orbit coupling a gap in r²SCAN+rVV10 is usually too narrow, so it needn't be nearer the real one than the gap without."], "values": {"r²SCAN_gap_without_the_coupling_eV": 1.14, "r²SCAN_gap_with_the_coupling_eV": 1.02, "valence_top_at": "Γ", "conduction_bottom_at": "near k = (0.34, 0, 0.02)", "valence_spin_splitting_meV": 0, "valence_spin_splitting_coefficient_α_eV_Å": 0, "conduction_spin_splitting_meV": 0, "conduction_spin_splitting_coefficient_α_eV_Å": 0}, "structure": {"cell": {"a": 7.429, "b": 7.211, "c": 9.296, "beta": 108.36}, "sites": [["Ba", "2e", 0.219, 0.25, 0.0546], ["Ba", "2e", 0.2292, 0.25, 0.5568], ["Ge", "2e", 0.7856, 0.25, 0.1989], ["Te", "2e", 0.6062, 0.25, 0.3955], ["Te", "2e", 0.6144, 0.25, 0.9112], ["Se", "4f", 0.0039, 0.0041, 0.7458]], "relaxed_in": "r²SCAN+rVV10", "starting_structure": "a calculated one from the Materials Project"}, "ground_state": {"method": "r²SCAN+rVV10", "program": "dft", "energy_above_hull_meV_per_atom": 0, "magnetic_order": "none"}, "notes_on_the_results": {"notes": ["Without the coupling, neither edge is a threefold level that lies clear of the other bands, so no split-off energy is given."]}, "run_times": {"this_property": ["r²SCAN single point (14 atoms, 24 k-points): 16 s on 4 vCPUs (AMD EPYC).", "r²SCAN single point (14 atoms, 90 k-points): 15 s on 16 vCPUs (AMD EPYC).", "r²SCAN single point with band energies (14 atoms, 24 k-points, bands at 75 k-points): 16 s on 16 vCPUs (AMD EPYC).", "r²SCAN single point with band energies (14 atoms, 24 k-points, bands at 22 k-points): 26 s on 4 vCPUs (AMD EPYC).", "r²SCAN+SOC single point with band energies (14 atoms, 24 k-points, with a search for the band edges over many further k-points): 26 s on 16 vCPUs (AMD EPYC).", "Together these used 18 vCPU-minutes."]}}